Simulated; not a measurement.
{"material": "ScAuGe", "space_group": "P6_3mc (186)", "method": "Plane-wave PAW DFT in our DFT code, on a perfect, fully ordered crystal, which may really be disordered, or stable only at another pressure or temperature. The main method, r²SCAN, relaxed it at 0 K within its space group, and searched its primitive cell for a lower electronic or magnetic state. Its Fermi surface is in r²SCAN, PBEsol, LAK (the meta-GGA of Lebeda, Aschebrock and Kümmel), HSE06 and r²SCAN with spin–orbit coupling, all from that structure and any moments, with no further search. Spin–orbit coupling is left out unless it's named. The interpolated bands were cut into sheets at a row of energies, for a thermal mean at 295 K, and Chambers's formula was summed over the electrons' semiclassical orbits on them, without magnetic breakdown. Except in any section on phonons, the scattering isn't calculated. Every state is assumed to have either the same mean free path λ or the same relaxation time, whose size then cancels from the weak-field Hall coefficient.", "definitions": "The Hall tensor R is that of E = (R B) × J, and is negative for electrons. Its mean is a third of its trace. The Hall density is 1/|eR|, from that mean, and counts the carriers only for a single round pocket. ρλ is the resistivity times an equal path, and its mean is that of the mean conductivity. The Hall mobility is the size of the mean R over the mean resistivity, so in an anisotropic metal it mixes directions. It's left out where the anisotropy is extreme, or puts it above the mobility for every choice of axes. The ballistic conductance is per area of the named plane. x lies along a, y in the plane of a and b, and z at right angles to both.", "tests": "Our tests, as shares of a Hall tensor's largest component (or of 0.5e-10 m³/C, if that is more), for assumed scattering: in the main method, finer meshes and sheets moved about 4,000 metals' tensors at 0 K by a median 0.3%, about one in 100 by over 10%, and the worst by 56%. Our own sum over the triangles stands in for the orbits where the usual sheets failed, where ρλ differs over tenfold between directions, or where the tensors at 0 and 295 K lie very far apart. In PBEsol, VASP with BoltzTraP2 repeated 131 cells of up to 8 atoms within a median 2.5% for equal paths and 5% for equal times, though a tenth were over about 20% off, and the worst 73%. The finer settings moved the mean transverse magnetoresistance at 100 T nm by a median 0.3% of itself and up to 20%, where it's over 0.001%. HSE06's k-mesh is twice as coarse as the others', and neither it nor the phonons' meshes were tested.", "lab_check": "Our Hall coefficients missed their lab check, which was fixed beforehand for equal paths. In 15 nonmagnetic compounds at room temperature, two of them silicides and none an aluminide, the main method's differed from the measured ones by a median 59%, with one sign wrong, and 5 of 14 elements' signs were wrong too. For equal times the compounds' differed by 57%, with no sign wrong. With the phonons' own scattering they differed by 39%, with no sign wrong, in the 14 that gave a value. Most of the measurements are of films or were read off figures, and three doubtful ones were left out. Other studies of three of our worst misses, which we looked for only afterwards, differ from those used by up to tenfold and lie nearer to ours, so these figures may overstate our errors up to twofold.", "series": ["Crystals in P6_3mc with 2 Au, 2 Ge and 2 X in the primitive cell: Hall coefficients"], "doubts": ["Some of these results are doubtful; see the notes after them."], "with_the_phonons'_scattering": {"method": "The linearised Boltzmann equation was solved at 295 K, at each functional's own 0 K lattice and without spin–orbit coupling, with harmonic phonons and their couplings from density-functional perturbation theory. It leaves out thermal expansion, anharmonicity, defects and all other scattering. The mean free path is ρλ over the resistivity, averaged over three axes.", "by_method": {"r²SCAN": {"Hall_coefficient_1e-10_m3_C": {"field along a": 388.0, "field along c": 424.0, "mean": 400.0}, "resistivity_uohm_cm": {"along a": 31.1, "along c": 110.0, "mean": 40.9}, "mean_free_path_nm": 36.1, "Hall_mobility_cm2_V_s": 980.0, "cell_lengths_A": [4.323, 4.323, 6.913]}}, "the_resistivity's_lab_check": "This method missed its lab check. At room temperature the main method differed from the measured phonon-limited resistivities of 10 compounds by a factor of 1.6 on average (7 too low). Studies of one compound can differ by 70%. It differed from 16 less certain values, most of which include defects' resistance, by a factor of 1.9 on average (15 too low)."}, "Hall_coefficient_at_295_K_for_assumed_scattering_1e-10_m3_C": {"r²SCAN": {"equal_mean_free_paths": {"field along a": -30.9, "field along c": 150.0, "mean": 29.4}, "equal_relaxation_times": {"field along a": 198.0, "field along c": 301.0, "mean": 232.0}}, "PBEsol": {"equal_mean_free_paths": {"field along a": -33.9, "field along c": 81.6, "mean": 4.58}, "equal_relaxation_times": {"field along a": 107.0, "field along c": 182.0, "mean": 132.0}}, "LAK": {"equal_mean_free_paths": {"field along a": -31.8, "field along c": 140.0, "mean": 25.5}, "equal_relaxation_times": {"field along a": 198.0, "field along c": 294.0, "mean": 230.0}}, "HSE06": {"equal_mean_free_paths": {"field along a": -71.8, "field along c": 109.0, "mean": -11.6}, "equal_relaxation_times": {"field along a": 259.0, "field along c": 357.0, "mean": 292.0}}, "r²SCAN with spin–orbit coupling": {"equal_mean_free_paths": {"field along a": -27.6, "field along c": 164.0, "mean": 36.2}, "equal_relaxation_times": {"field along a": 202.0, "field along c": 320.0, "mean": 241.0}}}, "its_mean_for_equal_paths": {"sign": "The methods disagree on its sign.", "range_across_methods_1e-10_m3_C": 47.8, "as_percent_of_their_mean_size": 220.0, "equal_times_give_the_opposite_sign_in": ["HSE06"]}, "from_that_mean": {"r²SCAN": {"sign": "as of holes", "Hall_density_1e22_per_cm3": 0.213, "Hall_density_per_atom": 0.0397, "Hall_mobility_for_each_nm_of_path_cm2_V_s": 1.96}, "LAK": {"sign": "as of holes", "Hall_density_1e22_per_cm3": 0.245, "Hall_density_per_atom": 0.0456, "Hall_mobility_for_each_nm_of_path_cm2_V_s": 1.72}, "r²SCAN with spin–orbit coupling": {"sign": "as of holes", "Hall_density_1e22_per_cm3": 0.172, "Hall_density_per_atom": 0.0322, "Hall_mobility_for_each_nm_of_path_cm2_V_s": 2.31}}, "by_band_in_r²SCAN_for_equal_paths": {"about": "The bands near the Fermi level, upwards in energy, but for those with next to no part. Two that a screw axis sticks together on a face of the zone count as one.", "bands": [{"percent_of_the_conductivity": 55.5, "part_of_the_mean_Hall_coefficient_1e-10_m3_C": 87.2}, {"percent_of_the_conductivity": 44.5, "part_of_the_mean_Hall_coefficient_1e-10_m3_C": -57.8}]}, "magnetoresistance": {"about": "The rise of the resistivity in a field, in % and to no finer than 0.001, for equal paths. It depends only on the field times the path. A mean is over fields and currents along x, y and z. These values have no lab check.", "transverse_mean": {"r²SCAN": {"100 T nm": 1.3, "1000 T nm": 66.0}, "PBEsol": {"100 T nm": 1.3, "1000 T nm": 59.0}, "LAK": {"100 T nm": 1.3, "1000 T nm": 69.0}, "HSE06": {"100 T nm": 1.9, "1000 T nm": 110.0}, "r²SCAN with spin–orbit coupling": {"100 T nm": 1.3, "1000 T nm": 65.0}}, "longitudinal_mean": {"r²SCAN": {"100 T nm": 0.23, "1000 T nm": 6.6}, "PBEsol": {"100 T nm": 0.28, "1000 T nm": 8.0}, "LAK": {"100 T nm": 0.21, "1000 T nm": 6.2}, "HSE06": {"100 T nm": 0.28, "1000 T nm": 7.4}, "r²SCAN with spin–orbit coupling": {"100 T nm": 0.21, "1000 T nm": 6.4}}, "in_r²SCAN_at_100_T_nm": {"field along x": {"current along x": 0.32, "current along y": 1.5, "current along z": 1.6}, "field along y": {"current along x": 1.5, "current along y": 0.34, "current along z": 1.6}, "field along z": {"current along x": 0.89, "current along y": 0.89, "current along z": 0.044}}}, "Fermi_surface": {"r²SCAN": {"rho_lambda_1e-16_ohm_m2": {"along a": 146.0, "along c": 159.0, "mean": 150.0}, "mean_speed_1e5_m_s": 4.28, "ballistic_conductance_1e15_S_m2": {"(0001)": 0.0465, "(10-10)": 0.0505, "(11-20)": 0.0499, "(10-11)": 0.0507}}, "PBEsol": {"rho_lambda_1e-16_ohm_m2": {"along a": 101.0, "along c": 98.0, "mean": 99.7}, "mean_speed_1e5_m_s": 3.87, "ballistic_conductance_1e15_S_m2": {"(0001)": 0.0738, "(10-10)": 0.0744, "(11-20)": 0.0734, "(10-11)": 0.0759}}, "LAK": {"rho_lambda_1e-16_ohm_m2": {"along a": 144.0, "along c": 159.0, "mean": 149.0}, "mean_speed_1e5_m_s": 4.38, "ballistic_conductance_1e15_S_m2": {"(0001)": 0.0468, "(10-10)": 0.0511, "(11-20)": 0.0505, "(10-11)": 0.0511}}, "HSE06": {"rho_lambda_1e-16_ohm_m2": {"along a": 148.0, "along c": 244.0, "mean": 170.0}, "mean_speed_1e5_m_s": 4.87, "ballistic_conductance_1e15_S_m2": {"(0001)": 0.0345, "(10-10)": 0.0469, "(11-20)": 0.0483, "(10-11)": 0.0454}}, "r²SCAN with spin–orbit coupling": {"rho_lambda_1e-16_ohm_m2": {"along a": 153.0, "along c": 165.0, "mean": 157.0}, "mean_speed_1e5_m_s": 4.13, "ballistic_conductance_1e15_S_m2": {"(0001)": 0.0448, "(10-10)": 0.0482, "(11-20)": 0.0475, "(10-11)": 0.0485}}}, "at_0_K": {"Hall_coefficient_1e-10_m3_C": {"r²SCAN": {"equal_mean_free_paths": {"field along a": -125.0, "field along c": 46.5, "mean": -67.9}, "equal_relaxation_times": {"field along a": 241.0, "field along c": 365.0, "mean": 282.0}}, "PBEsol": {"equal_mean_free_paths": {"field along a": -74.3, "field along c": 41.9, "mean": -35.6}, "equal_relaxation_times": {"field along a": 119.0, "field along c": 204.0, "mean": 148.0}}, "LAK": {"equal_mean_free_paths": {"field along a": -120.0, "field along c": 39.6, "mean": -67.0}, "equal_relaxation_times": {"field along a": 237.0, "field along c": 348.0, "mean": 274.0}}, "HSE06": {"equal_mean_free_paths": {"field along a": -135.0, "field along c": 61.4, "mean": -69.3}, "equal_relaxation_times": {"field along a": 271.0, "field along c": 380.0, "mean": 307.0}}, "r²SCAN with spin–orbit coupling": {"equal_mean_free_paths": {"field along a": -148.0, "field along c": 71.0, "mean": -74.7}, "equal_relaxation_times": {"field along a": 249.0, "field along c": 397.0, "mean": 298.0}}}, "largest_change_of_a_component_with_finer_meshes_and_sheets_in_r²SCAN": {"equal_mean_free_paths": {"1e-10_m3_C": 0.054, "percent_of_the_largest_component": 0.0}, "equal_relaxation_times": {"1e-10_m3_C": 0.2, "percent_of_the_largest_component": 0.1}}}, "copper_calculated_likewise": {"Hall_coefficient_at_295_K_1e-10_m3_C": {"with_the_phonons'_scattering": {"r²SCAN": -0.399, "PBEsol": -0.389, "RPBE": -0.477}, "equal_mean_free_paths": {"r²SCAN": -0.357, "PBEsol": -0.358, "LAK": -0.35, "HSE06": -0.375}, "equal_relaxation_times": {"r²SCAN": -0.452, "PBEsol": -0.453, "LAK": -0.444, "HSE06": -0.472}}, "transverse_magnetoresistance_at_100_T_nm_percent": {"r²SCAN": 0.027, "PBEsol": 0.027, "LAK": 0.027, "HSE06": 0.028}}, "structure_in_r²SCAN": {"conventional_cell": {"lengths_A": [4.3235, 4.3235, 6.9133], "angles_deg": [90.0, 90.0, 120.0]}, "primitive_vectors_A": [[4.3235, 0.0, 0.0], [-2.1617, 3.7442, 0.0], [0.0, 0.0, 6.9133]], "fractional_sites": [["Sc", 0.0, 0.0, 0.0002], ["Sc", 0.0, 0.0, 0.5002], ["Au", 0.3333, 0.6667, 0.1949], ["Au", 0.6667, 0.3333, 0.6949], ["Ge", 0.3333, 0.6667, 0.7978], ["Ge", 0.6667, 0.3333, 0.2978]]}, "notes_on_the_results": {"doubts": ["In r²SCAN, HSE06 and r²SCAN with spin–orbit coupling its Fermi surface is small, so a slight shift of its bands or slight doping could change these values greatly.", "For a field along at least one axis, the Hall coefficient's sign depends on the scattering.", "In r²SCAN its bands' parts of the mean Hall coefficient for equal paths nearly cancel, so unequal scattering could change even its sign."]}, "run_times": ["r²SCAN relaxation of the crystal, with a search for lower electronic states, in our DFT code (6 atoms): 185 s on 32 vCPUs (Intel Xeon).", "r²SCAN Fermi sheets at 295 K, with their orbits in a magnetic field, in our DFT code (6 atoms): 23 s on 16 vCPUs (AMD EPYC).", "r²SCAN Fermi sheets at 0 K, with their orbits in a magnetic field, in our DFT code, 2 runs (6 atoms): 8 to 32 s each on 16 vCPUs (AMD EPYC 9R45, Intel Xeon).", "PBEsol Fermi sheets at 295 K, with their orbits in a magnetic field, in our DFT code (6 atoms): 25 s on 16 vCPUs (AMD EPYC).", "PBEsol Fermi sheets at 0 K, with their orbits in a magnetic field, in our DFT code (6 atoms): 31 s on 16 vCPUs (Intel Xeon).", "LAK Fermi sheets at 295 K, with their orbits in a magnetic field, in our DFT code (6 atoms): 25 s on 16 vCPUs (AMD EPYC).", "LAK Fermi sheets at 0 K, with their orbits in a magnetic field, in our DFT code (6 atoms): 33 s on 16 vCPUs (Intel Xeon).", "HSE06 Fermi sheets at 295 K, with their orbits in a magnetic field, in our DFT code (6 atoms): 107 s on 16 vCPUs (AMD EPYC 9755).", "HSE06 Fermi sheets at 0 K, with their orbits in a magnetic field, in our DFT code (6 atoms): 43 s on 16 vCPUs (AMD EPYC).", "r²SCAN with spin–orbit coupling Fermi sheets at 295 K, with their orbits in a magnetic field, in our DFT code (6 atoms): 187 s on 16 vCPUs (Intel Xeon).", "r²SCAN with spin–orbit coupling Fermi sheets at 0 K, with their orbits in a magnetic field, in our DFT code (6 atoms): 115 s on 16 vCPUs (Intel Xeon).", "r²SCAN phonons and their Hall coefficient, in our DFT code (6 atoms): 3,611 s on 32 vCPUs (Intel Xeon)."]}